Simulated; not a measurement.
{"formula": "Ho3GaO6", "space_group": "Cmc2_1", "property": "second-order optical susceptibility", "method": {"name": "r²SCAN perturbation theory to third order, for the electrons at low frequency with the ions held", "program": "Our DFT code, with our own scripts for the figures over directions", "known_error": "In our tests on 17 crystals with gaps over 1.5 eV in r²SCAN, a main entry was typically 15% from the one measured with infrared light and at worst 3 times it, in NaNO₂, and small entries were far rougher."}, "notes": ["The response has local fields but no excitons, and keeps r²SCAN's own gap, which is about 4.3 eV on its k-mesh, though a mesh can miss the band edges.", "d is half of χ⁽²⁾, in Voigt's notation with x, y and z along a, b and c. Symmetry, and Kleinman's at low frequency, gives the entries that aren't listed, and all change sign in the inverted crystal.", "A powder's d is Kurtz and Perry's root mean square over orientations, which ignores phase matching. The largest d is a size, without its sign.", "The tests that give the known error had no compound of Ho.", "The remaining notes are on the crystal's structure and ground state.", "Ho is calculated as trivalent, with its 4f electrons held in the core, so their moment and levels are left out. Its PAW file is pslibrary's, regenerated with an added f projector that was set by agreement with VASP.", "The gap in r²SCAN is usually too narrow, but the 4f levels that are left out, above all Pr's and Tb's, can really lie inside a wide gap, and make the real one narrower still."], "structure": {"cell": {"a": 8.776, "b": 10.999, "c": 5.372}, "sites": [["Ho", "4a", 0, 0.102, 0], ["Ho", "8b", 0.1929, 0.3949, 0.0484], ["Ga", "4a", 0, 0.3067, 0.5787], ["O", "4a", 0, 0.284, 0.2409], ["O", "4a", 0, 0.4614, 0.7228], ["O", "8b", 0.1585, 0.236, 0.7585], ["O", "8b", 0.1604, 0.0169, 0.2749]], "relaxed_in": "r²SCAN", "starting_structure": "a measured one from the Crystallography Open Database"}, "values": {"powder_d_pm_per_V": 0.95, "largest_d_with_pump_and_harmonic_polarised_alike_pm_per_V": 1.68, "light_polarised_for_that_d": "along c", "d_pm_per_V": {"d33": -1.68, "d31": 1.0, "d32": 0.77}, "refractive_indices_for_light_polarised": {"along a": 1.955, "along b": 1.952, "along c": 1.99}, "miller_ratio_pm_per_V": 0.04}, "ground_state": {"method": "r²SCAN", "program": "our DFT code", "energy_above_hull_meV_per_atom": 0, "magnetic_order_without_4f_moments": "none"}, "notes_on_the_results": {"notes": ["Miller's ratio is the powder's d over the cube of the mean linear susceptibility. The run bounds its own numerical error at 0.04 pm/V in an entry of d."]}, "run_times": {"this_property": ["Our DFT code, r²SCAN DFPT Raman tensors and χ⁽²⁾ with their ground state (20 atoms, 3×3×3 k-mesh, 96-point k-mesh for the field's response in a reduced basis): 11 min on 16 vCPUs (AMD EPYC)."]}}